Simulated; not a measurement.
{"formula": "La4RuAu3", "space_group": "Pm", "property": "electric field gradients and quadrupole couplings", "method": {"name": "r²SCAN", "program": "dft", "known_error": "These runs use's own PAW data, which differ from the ground state's."}, "notes": ["The gradients are for atoms at rest. Vzz is the tensor's principal value of largest size. A coupling is the size of eQVzz/h, for the isotope's tabulated quadrupole moment Q (Stone, IAEA, INDC(NDS)-0833, 2021). A site's number counts its element's sites in the structure's order.", "Spin–orbit coupling is left out, which can move the gradients at and beside Au. In our tests it moved some heavy elements' by next to nothing, and Bi's in Bi₂Se₃ by over half."], "caution": "Some of these results are doubtful; see the notes after them.", "values": {"sites": {"La1": {"Vzz_1e21_V_per_m2": 9.4, "asymmetry": 0.48, "isotope": "139La", "quadrupole_coupling_size_MHz": 46.8, "highest_NQR_line_MHz": 9.8}, "La2": {"Vzz_1e21_V_per_m2": 25.7, "asymmetry": 0.07, "isotope": "139La", "quadrupole_coupling_size_MHz": 128, "highest_NQR_line_MHz": 27.5}, "La3": {"Vzz_1e21_V_per_m2": 6.18, "asymmetry": 0.77, "isotope": "139La", "quadrupole_coupling_size_MHz": 30.8, "highest_NQR_line_MHz": 6.17}, "La4": {"Vzz_1e21_V_per_m2": 5.08, "asymmetry": 0.38, "isotope": "139La", "quadrupole_coupling_size_MHz": 25.3, "highest_NQR_line_MHz": 5.34}, "Ru": {"Vzz_1e21_V_per_m2": -7.65, "asymmetry": 0.65, "isotope": "101Ru", "quadrupole_coupling_size_MHz": 85.0, "highest_NQR_line_MHz": 23.9}, "Au1": {"Vzz_1e21_V_per_m2": -16.3, "asymmetry": 0.82, "Vzz_axis": "along b", "isotope": "197Au", "quadrupole_coupling_size_MHz": 216, "highest_NQR_line_MHz": 119}, "Au2": {"Vzz_1e21_V_per_m2": -17.7, "asymmetry": 0.81, "Vzz_axis": "along b", "isotope": "197Au", "quadrupole_coupling_size_MHz": 234, "highest_NQR_line_MHz": 129}, "Au3": {"Vzz_1e21_V_per_m2": 15.5, "asymmetry": 0.85, "Vzz_axis": "at 81° to its shortest bond (to Au)", "isotope": "197Au", "quadrupole_coupling_size_MHz": 205, "highest_NQR_line_MHz": 114}}}, "structure": {"cell": {"a": 5.834, "b": 4.782, "c": 7.696, "beta": 92.89}, "sites": [["La", "1a", 0, 0, 0], ["La", "1a", 0.2498, 0, 0.5225], ["La", "1b", 0.5003, 0.5, 0.8651], ["La", "1b", 0.7194, 0.5, 0.3887], ["Ru", "1a", 0.6366, 0, 0.6453], ["Au", "1a", 0.5164, 0, 0.1508], ["Au", "1b", -0.0076, 0.5, 0.7376], ["Au", "1b", 0.2104, 0.5, 0.2261]], "relaxed_in": "r²SCAN", "starting_structure": "a guess, made by putting other elements into another crystal's structure, and relaxing or resizing it with learned potentials"}, "ground_state": {"method": "r²SCAN", "program": "dft", "energy_above_hull_meV_per_atom": 0, "magnetic_order": "none"}, "notes_on_the_results": {"notes": ["By Löwdin's projections in the DFT code, Au1's d orbitals hold 9.59 electrons, and dxy + dx²−y² − (dxz + dyz)/2 − dz² is 0.00, with z along the axis of Vzz; Au2's d orbitals hold 9.55 electrons, and dxy + dx²−y² − (dxz + dyz)/2 − dz² is −0.01, with z along the axis of Vzz; Au3's d orbitals hold 9.60 electrons, and dxy + dx²−y² − (dxz + dyz)/2 − dz² is 0.00, with z along the axis of Vzz. These counts move charge from anions to cations, so they compare only between sites with like neighbours, and to about 0.03 electron. A positive imbalance makes Vzz more positive, but uneven p orbitals, which aren't counted, often outweigh it.", "The gradient at Au1, Au2 and Au3 is less sure than the known error says. Those of linear gold(I) were 11 to 38% too small, and those of square-planar gold(III) up to 1.9 mm/s off, most of all where the measured one is near zero.", "At La1, La2, La3, La4 and Ru, a coarser mesh of k-points may change the gradient by up to a quarter, or by 0.04 × 10²¹ V/m² where it is small.", "Where the asymmetry is near 1, Vzz's sign and axis say little."]}, "run_times": {"this_property": ["r²SCAN single point with electric field gradients (8 atoms, 1,920 k-points): 92 s on 16 vCPUs (Intel Xeon).", "r²SCAN single point with electric field gradients on a coarser k-mesh as a check (8 atoms, 864 k-points): 4.2 min on 4 vCPUs (Intel Xeon).", "r²SCAN single point (8 atoms, 420 k-points): 24 s on 16 vCPUs (AMD EPYC).", "Together these used 48 vCPU-minutes."]}}